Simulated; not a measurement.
{"formula": "Ti3Cu3O", "space_group": "Fd-3m", "property": "surface energy and work function", "of": {"face": "(1 0 0)", "terminations": ["Cu2O2, with 2 Cu at 0.46 Å beneath it as cut", "2 Cu, with Ti at 0.22 Å beneath it as cut"]}, "method": {"name": "r²SCAN on a slab", "program": "dft", "known_error": "In our r²SCAN tests on four faces of Fe and Ni, work functions were 0.25 to 1.0 eV too low, and Fe's mean surface energy matched measurement; other magnets' are untested."}, "notes": ["Those differ slightly, which adds to the error of any difference between the runs, and can by itself fail a check.", "The slab was started in the crystal's magnetic order, and no other was tried at the face.", "The surface stress is rough: in our test on one face of a metal, it went from 0.8 to 1.9 N/m with the mesh and the thickness.", "The cut breaks 28.9 Ti–Cu (2.64 to 2.89 Å), 19.2 Ti–Ti (2.94 to 2.97 Å), 9.6 Cu–Cu (2.42 Å) and 9.6 Ti–O (2.09 Å) bonds per nm², for the two new faces together.", "The slab's two sides differ, so its energy and stress are their means, and any pair of numbers is in the order of the terminations.", "The slab is bare and stoichiometric. A learned potential (PET-OMat) chose its cut and starting positions, from which r²SCAN relaxed it, with its middle held. A reconstruction may have been missed, and no other thickness was tried.", "The remaining notes are on the crystal's structure and ground state.", "r²SCAN binds monovalent Cu in oxides too weakly against divalent Cu and the metal, by about 0.1 eV for each Cu atom in our test against measurement. So it makes Cu₂O unstable against CuO and Cu, though the real one is stable."], "caution": "Some of these results are doubtful; see the notes after them.", "structure": {"origin_choice": 2, "cell": {"a": 11.167}, "sites": [["Ti", "48f", 0.4389, 0.125, 0.125], ["Cu", "16c", 0, 0, 0], ["Cu", "32e", 0.2087, 0.2087, 0.2087], ["O", "16d", 0.5, 0.5, 0.5]], "relaxed_in": "r²SCAN", "starting_structure": "a measured one from the Crystallography Open Database", "slab": {"atoms": 56, "thickness_A": 11.2, "surface_cell": {"a": 7.9, "b": 7.9, "gamma": 90.0}}}, "values": {"mean_surface_energy_J_per_m2": 2.07, "work_function_eV": [4.14, 4.28], "mean_tensile_surface_stress_averaged_over_directions_N_per_m": 1.3, "outer_atoms_move_out_from_slab_middle_A": [{"Cu": -0.19, "O": -0.31}, {"Cu": -0.06}]}, "ground_state": {"method": "r²SCAN", "program": "dft", "energy_above_hull_meV_per_atom": 5, "magnetic_order": "ferromagnetic"}, "notes_on_the_results": {"notes": ["Relaxing forms new Cu–Cu bonds of 2.66 Å in place of severed ones.", "Another cut of this face gives 2.07 J/m².", "Another cut of this face, which the learned potential puts about as low or lower, wasn't calculated to the end or failed a check.", "The remaining notes are on the crystal's structure and ground state.", "DFT often gives a metal weak moments that the real one lacks, so this one's may not be real."]}, "run_times": {"this_property": ["The learned potential PET-OMat, first guess at the structure, which DFT may not use (28 atoms): 7 s on 4 vCPUs (Intel Xeon).", "The learned potential PET-OMat, screening and relaxations of candidate slabs, 3 runs (at most 96 atoms): from 43 s to 49 s (both of those: 1 face) on 16 vCPUs (Intel Xeon), summing to 2.4 min.", "r²SCAN relaxation in a fixed cell, 2 runs (spin-polarised, cell with vacuum): 1.9 min (56 atoms, 25 k-points, 5 steps) and 7.5 min (84 atoms, 20 k-points, 6 steps) on 16 vCPUs (AMD EPYC).", "r²SCAN single point, 7 runs (spin-polarised): from 2.4 min (28 atoms, 539 k-points) to 6.5 min (84 atoms, 35 k-points, cell with vacuum) on 16 vCPUs (AMD EPYC), summing to 29 min.", "r²SCAN relaxation in a fixed cell, with its SCF unconverged (56 atoms, 25 k-points, spin-polarised, cell with vacuum): 39 min on 16 vCPUs (AMD EPYC).", "r²SCAN relaxation in a fixed cell, unfinished (56 atoms, 25 k-points, spin-polarised, cell with vacuum): 5.0 h on 32 vCPUs (AMD EPYC).", "r²SCAN relaxation in a fixed cell, 3 runs (spin-polarised, cell with vacuum): from 44 min (56 atoms, 25 k-points, 5 steps) to 5.1 h (84 atoms, 20 k-points, 6 steps) on 16 vCPUs (AMD EPYC), summing to 6.9 h.", "r²SCAN single point (84 atoms, 35 k-points, spin-polarised, cell with vacuum): 10 min on 16 vCPUs (AMD EPYC).", "Together these used 294 vCPU-hours.", "These runs were for 6 cuts of its faces together."]}}